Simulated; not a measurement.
{"formula": "Ba6IrAg3", "space_group": "P2_1/c", "property": "Mössbauer parameters", "of": {"nucleus": "193Ir"}, "method": {"name": "r²SCAN", "program": "dft", "known_error": "These runs use's own PAW data, which differ from the ground state's."}, "notes": ["Spin–orbit coupling is left out, which can move the gradients at and beside Ir. In our tests it moved some heavy elements' by next to nothing, and Bi's in Bi₂Se₃ by over half."], "structure": {"cell": {"a": 8.019, "b": 8.847, "c": 13.987, "beta": 122.39}, "sites": [["Ba", "4e", 0.0953, 0.0468, 0.2381], ["Ba", "4e", 0.2305, 0.6999, 0.071], ["Ba", "4e", 0.3709, 0.1691, 0.0609], ["Ir", "2a", 0, 0, 0], ["Ag", "2d", 0.5, 0, 0.5], ["Ag", "4e", 0.3073, 0.1065, 0.7589]], "relaxed_in": "r²SCAN", "starting_structure": "a calculated one from the Alexandria database"}, "values": {"sites": {"Ir": {"isomer_shift_mm_per_s": 3.3, "quadrupole_splitting_mm_per_s": -0.36, "Vzz_1e21_V_per_m2": -2.17, "asymmetry": 0.64, "Vzz_axis": "at 69° to its shortest bond (to Ba)"}}}, "ground_state": {"method": "r²SCAN", "program": "dft", "energy_above_hull_meV_per_atom": 38, "magnetic_order": "none"}, "notes_on_the_results": {"notes": ["The parameters are for atoms at rest. Velocities are for the γ ray of 73 keV. The splitting has the sign of eQVzz, for the ground level's tabulated quadrupole moment Q of +751 mb (Stone, IAEA, INDC(NDS)-0833, 2021).", "At Ir, a coarser mesh of k-points changes the quadrupole splitting by 0.02 mm/s.", "By Löwdin's projections in the DFT code, Ir's d orbitals hold 8.33 electrons, and dxy + dx²−y² − (dxz + dyz)/2 − dz² is 0.00, with z along the axis of Vzz. These counts move charge from anions to cations, so they compare only between sites with like neighbours, and to about 0.03 electron. A positive imbalance makes Vzz more positive, but uneven p orbitals, which aren't counted, often outweigh it.", "The isomer shift is against Ir metal, from the density at the nucleus by a straight line that is fitted to the measured shifts of 7 sites. So few sites make the known error itself unsure, and five of them are complex ions, which we calculated in salts of our own choice."]}, "run_times": {"this_property": ["r²SCAN single point with electric field gradients (20 atoms, 240 k-points): 2.6 min on 16 vCPUs (Intel Xeon).", "r²SCAN single point with electric field gradients on a coarser k-mesh as a check (20 atoms, 120 k-points): 4.4 min on 4 vCPUs (Intel Xeon).", "r²SCAN single point (20 atoms, 120 k-points): 1.7 min on 16 vCPUs (Intel Xeon).", "Together these used 86 vCPU-minutes."]}}